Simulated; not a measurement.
{"formula": "Ti2Ta", "space_group": "P6/mmm", "property": "plasma frequency and Fermi velocity", "method": {"name": "r²SCAN", "program": "The DFT code and BoltzTraP2 26.3.1", "known_error": "In our tests on 28 metals, its plasma frequencies missed the measured ones by 13% in the median and were mostly too high, most of all in the magnets Fe and FeSn, at 1.7 and 2.6 times the measured."}, "notes": ["BoltzTraP2 interpolated the bands from 312 irreducible k-points. The sums over the Fermi surface are at 300 K, without spin–orbit coupling. The plasma frequency is Drude's, unscreened. All electrons are taken to have one mean free path λ, which isn't calculated. Correlations that make electrons heavier are left out.", "These are the figures of the magnetic order that is given, and can change much with that order.", "The remaining notes are on the crystal's structure and ground state.", "r²SCAN can give a metal moments that are too large, or that the real one lacks, and can choose the wrong order."], "values": {"plasma_frequency_eV": 3.55, "rms_fermi_velocity_1e5_m_per_s": 3.42, "resistivity_times_mean_free_path_1e-16_ohm_m2": 14.4, "lowest_plasma_frequency_eV": 3.2, "highest_plasma_frequency_eV": 4.15, "resistivity_times_mean_free_path_along_best_axis_1e-16_ohm_m2": 11.2, "resistivity_times_mean_free_path_along_worst_axis_1e-16_ohm_m2": 16.8}, "structure": {"cell": {"a": 4.731, "c": 2.734}, "sites": [["Ti", "2c", "1/3", "2/3", 0], ["Ta", "1b", 0, 0, 0.5]], "relaxed_in": "r²SCAN", "starting_structure": "a calculated one from the Alexandria database"}, "ground_state": {"method": "r²SCAN", "program": "dft", "energy_above_hull_meV_per_atom": 51, "magnetic_order": "antiferromagnetic"}, "notes_on_the_results": {"notes": ["The plasma frequency is 3.20 eV in the ab plane and 4.15 along c, with a root mean square of 3.55. On their own k-mesh, these sums have 0.72 states per eV and atom at the Fermi level.", "The resistivity times λ is 16.8 × 10⁻¹⁶ Ω m² in the ab plane and 11.2 along c, with a harmonic mean of 14.4."]}, "run_times": {"this_property": ["r²SCAN single point with band energies, 3 runs (3 atoms, 4,704 k-points, spin-polarised): from 27 s (bands at 126 k-points) to 51 s (bands at 320 k-points) on 4 vCPUs (Intel Xeon), summing to 1.9 min.", "BoltzTraP2, band interpolation and Boltzmann transport, 2 runs (3 atoms, 6 bands): 6 s (126 irreducible k-points) and 6 s (312 irreducible k-points) on 4 vCPUs (AMD EPYC).", "Together these used 8.2 vCPU-minutes."]}}